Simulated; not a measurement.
{"formula": "Mn4Al11", "space_group": "P-1", "property": "dilute substitutional solute", "of": {"solute": "Sn"}, "method": {"name": "r²SCAN supercell, relaxed in a fixed cell and corrected for its strain", "program": "dft", "known_error": "In pure non-magnetic metals, plain r²SCAN missed 22 measured heats of solution by 0.13 eV on average and up to 0.5, 32 changes of volume by 0.6 Å³ and up to 3.8, with transition metals' the worst, and 18 bindings with a vacancy by 0.07 eV and up to 0.2, and all three heats at saturation were 0.3 to 0.7 eV too high; no compound was checked; no magnet was checked in this functional."}, "notes": ["An element's sites are numbered in the order in which the structure lists them.", "The remaining notes are on the crystal's structure and ground state.", "r²SCAN can give a metal moments that are too large, or that the real one lacks, and can choose the wrong order."], "values": {"replaces": "Al", "site": ["Al", "2i", 0.4763, 0.1054, 0.1274], "heat_of_solution_from_its_element_eV": 0.99, "chemical_potential_of_the_replaced_atom_for_that_heat_from_its_element_eV": -0.1, "heat_of_solution_at_saturation_eV": 0.99, "change_of_volume_Å3_per_solute_atom": 7.7}, "structure": {"cell": {"a": 5.006, "b": 5.099, "c": 8.804, "alpha": 74.72, "beta": 87.98, "gamma": 79.9}, "sites": [["Mn", "2i", 0.3235, 0.8635, 0.5969], ["Mn", "2i", 0.3373, 0.6107, 0.1287], ["Al", "1a", 0, 0, 0], ["Al", "2i", 0.0659, 0.8441, 0.318], ["Al", "2i", 0.154, 0.5411, 0.8735], ["Al", "2i", 0.1602, 0.3003, 0.3778], ["Al", "2i", 0.4142, 0.3419, 0.6313], ["Al", "2i", 0.4763, 0.1054, 0.1274]], "relaxed_in": "r²SCAN", "starting_structure": "a measured one from the Crystallography Open Database"}, "ground_state": {"method": "r²SCAN", "program": "dft", "energy_above_hull_meV_per_atom": 9, "magnetic_order": "ferrimagnetic"}, "notes_on_the_results": {"notes": ["One atom of Sn took the place of one of Al or Mn in a ferrimagnetic supercell of 60 atoms that repeats every 10.2 Å, and the atoms were relaxed in the fixed cell. Each of eight unlike sites was calculated.", "Its heat of solution on Al6 is 0.99 eV, counted from grey Sn (space group Fd-3m). That is for the growth of the host that favours the solute most, with a chemical potential, counted from the element at 0 K, of −0.10 eV for Al, in equilibrium with solid Mn₃Al₅ from Alexandria and solid Mn₃Al₁₀ from the Materials Project. The heat would be 1.09 eV on Al1, 1.10 eV on Al3, 1.19 eV on Al5, 1.20 eV on Al2, 1.25 eV on Al4, 2.11 eV on Mn1 and 3.09 eV on Mn2, in the growth that favours each. None of the compounds of Sn that were calculated would form first in that growth, so the heat at saturation is the same. The higher the heat at saturation, the less dissolves. r²SCAN puts grey tin about 0.1 eV too low beside the metal, which raises a heat that is counted from it.", "With the Sn on Al6, relaxing moves the nearest atoms: 4 Mn by 0.03 Å outwards on average; 8 Al by 0.08 Å outwards on average. The Sn ends 0.02 Å off the site, and as nearest neighbours has 4 Mn at 2.61 to 2.74 Å and 8 Al at 2.75 to 3.05 Å. By the cell's stress and the host's bulk modulus, each atom of Sn would swell the crystal by 7.7 Å³, or 54% of a mean atom's volume. For the fixed cell's strain, 0.01 eV has been taken off its energy there. The Sn has next to no moment. It changes the crystal's net moment by +0.40 μB.", "On Al1 the Sn would change the volume by +10.2 Å³, and has 2 Mn at 2.48 Å and 8 Al at 2.85 to 2.94 Å. On Al3 it would change the volume by +7.9 Å³, and has 4 Mn at 2.59 to 2.78 Å and 7 Al at 2.70 to 3.03 Å. On Al5 it would change the volume by +9.0 Å³, and has 4 Mn at 2.62 to 2.74 Å and 7 Al at 2.76 to 3.11 Å. On Al2 it would change the volume by +9.1 Å³, and has 3 Mn at 2.53 to 2.84 Å and 7 Al at 2.71 to 2.99 Å. On Mn1 it would change the volume by +14.6 Å³, and has 10 Al at 2.66 to 3.27 Å and 2 Mn at 2.72 to 2.89 Å.", "With the Sn on Mn2, a check fails. One Al lies 6.5 Å away, about as far as the supercell reaches, yet its bond to one Al, which is 4.1 Å from the defect, goes from 2.83 to 3.11 Å. So the distortion may be that of the defect and its copies together, and a lone one's may differ. It changes the moments of atoms over 5.0 Å away by up to 1.1 μB, so the supercell has left the crystal's magnetic state. That bears only on a much dearer site's figure.", "No site between the atoms was calculated. Each cell was relaxed again after the Sn had been pushed 0.3 Å off its place, so that no symmetry could hold it. That gained no more than 0.02 eV. A lower form may still have been missed. Zero-point motion and the entropy of vibrations are left out."]}, "run_times": {"this_property": ["Choice of a supercell: 2 s on 16 vCPUs (AMD EPYC).", "r²SCAN single point (15 atoms, 720 k-points, spin-polarised): 2.0 min on 16 vCPUs (Intel Xeon Platinum 8488C).", "r²SCAN single point, 10 runs (spin-polarised): from 63 s (15 atoms, 720 k-points) to 7.7 min (60 atoms, 180 k-points) on 16 vCPUs (AMD EPYC), summing to 52 min.", "r²SCAN relaxation in a fixed cell, 24 runs (60 atoms, 3×3×3 k-mesh, spin-polarised): from 53 s (5 steps) to 5.0 min (10 steps) on 16 vCPUs (AMD EPYC), summing to 44 min.", "Together these used 26 vCPU-hours.", "Its runs, timed or not, include those on the perfect crystal, but not any shared ones behind its elements' energies and its competing phases."]}}